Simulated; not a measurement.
{"formula": "Na2MgZnSb2", "space_group": "Ibam", "property": "electric field gradients and quadrupole couplings", "method": {"name": "r²SCAN+rVV10", "program": "dft", "known_error": "In our tests on 74 crystals, 83 quadrupole couplings of various elements lay typically 10% from the measured ones, and within 25% four times in five, though small ones can be far off."}, "notes": ["The gradients are for atoms at rest. Vzz is the tensor's principal value of largest size. A coupling is the size of eQVzz/h, for the isotope's tabulated quadrupole moment Q (Stone, IAEA, INDC(NDS)-0833, 2021).", "Spin–orbit coupling is left out, which can move the gradients at and beside Sb. In our tests it moved some heavy elements' by next to nothing, and Bi's in Bi₂Se₃ by over half.", "The remaining notes are on the crystal's structure and ground state.", "Without spin–orbit coupling, a narrow gap in r²SCAN+rVV10 of a compound of Sb, Te, Hg or Tl can be too wide as well as too narrow.", "With spin–orbit coupling a gap in r²SCAN+rVV10 is usually too narrow, so it needn't be nearer the real one than the gap without."], "caution": "Some of these results are doubtful; see the notes after them.", "structure": {"cell": {"a": 6.289, "b": 15.033, "c": 6.448}, "sites": [["Na", "8j", 0.2462, 0.3237, 0], ["Mg", "4a", 0, 0, 0.25], ["Zn", "4b", 0.5, 0, 0.25], ["Sb", "8j", 0.2395, 0.6123, 0]], "relaxed_in": "r²SCAN+rVV10", "starting_structure": "a calculated one from the Alexandria database"}, "values": {"sites": {"Na": {"Vzz_1e21_V_per_m2": -0.199, "asymmetry": 0.83, "isotope": "23Na", "quadrupole_coupling_size_MHz": 0.5, "highest_NQR_line_MHz": 0.277}, "Mg": {"Vzz_1e21_V_per_m2": 0.25, "asymmetry": 0.65, "isotope": "25Mg", "quadrupole_coupling_size_MHz": 1.18, "highest_NQR_line_MHz": 0.332}, "Zn": {"Vzz_1e21_V_per_m2": 1.15, "asymmetry": 0.35, "isotope": "67Zn", "quadrupole_coupling_size_MHz": 3.41, "highest_NQR_line_MHz": 0.998}, "Sb": {"Vzz_1e21_V_per_m2": -8.16, "asymmetry": 0.6, "Vzz_axis": "at 88° to its shortest bond (to Zn)", "isotope": "121Sb", "quadrupole_coupling_size_MHz": 107, "highest_NQR_line_MHz": 30.3}}}, "ground_state": {"method": "r²SCAN+rVV10", "program": "dft", "energy_above_hull_meV_per_atom": 9, "magnetic_order": "none"}, "notes_on_the_results": {"notes": ["By Löwdin's projections, Sb's p orbital along the axis of Vzz holds 1.63 electrons, and the two across it 1.56 each on average. These counts move charge from anions to cations, so they compare only between sites with like neighbours, and to about 0.03 electron. In our tests an imbalance of under 0.2 electron followed the gradient poorly.", "Where the asymmetry is near 1, Vzz's sign and axis say little."]}, "run_times": {"this_property": ["r²SCAN+rVV10 single point with electric field gradients (12 atoms, 128 k-points): 39 s on 4 vCPUs (Intel Xeon).", "r²SCAN+rVV10 single point (12 atoms, 128 k-points): 66 s on 4 vCPUs (Intel Xeon).", "Together these used 7.0 vCPU-minutes."]}}